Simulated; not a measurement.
{"formula": "ZnBe2Se3", "space_group": "Cc", "property": "core-level binding energy in X-ray photoemission", "of": {"line": "Zn 2p3/2"}, "method": {"name": "HSE06 without the valence electrons' spin–orbit coupling, with a core electron taken out of one atom in a supercell of 36 atoms, and the valence electrons relaxed (ΔSCF)", "program": "dft", "known_error": "In our tests without moments, this calculation in HSE06 put 15 measured lines of elements past Ti too low by 0.4 to 2.8 eV, so only differences between one element's crystals should be set against measurements."}, "notes": ["The hole leaves the supercell charged. The DFT code adds 0.40 eV for its periodic images, with the electrons' permittivity of 5.8 to 5.9 that it gives in r²SCAN.", "Counted from the valence band's top, an energy tells as much of that top as of the atom's charge, and a spectrum that is counted from the Fermi level would lie higher.", "The energies are the calculation's own, with no measured line to set their scale. In the supercell, the DFT code's search for a lower state of the electrons was off. Satellites, vibrations and surfaces are left out.", "The remaining notes are on the crystal's structure and ground state.", "The gap in r²SCAN is typically 20 to 30% too narrow, by our tests."], "values": {"binding_energy_from_the_valence_band_top_eV": 1018.22, "counted_from": "the valence band's top"}, "structure": {"cell": {"a": 6.517, "b": 11.322, "c": 6.505, "beta": 109.1}, "sites": [["Zn", "4a", 0, 0.0863, 0], ["Be", "4a", -0.0002, 0.4167, 0.0014], ["Be", "4a", 0.002, 0.2543, 0.502], ["Se", "4a", 0.1047, 0.4183, 0.3682], ["Se", "4a", 0.1349, 0.2621, 0.8701], ["Se", "4a", 0.1394, 0.0951, 0.3934]], "relaxed_in": "r²SCAN", "starting_structure": "a calculated one from the Alexandria database"}, "ground_state": {"method": "r²SCAN", "program": "dft", "energy_above_hull_meV_per_atom": 14, "magnetic_order": "none"}, "notes_on_the_results": {"notes": ["The same calculation in plain r²SCAN gives 1023.84 eV. Part of that difference is the core's own, and alike in all of the element's crystals."]}, "run_times": {"this_property": ["HSE06 single point (12 atoms, 3×3×3 k-mesh): 19 s on 16 vCPUs (AMD EPYC).", "r²SCAN DFPT permittivity and Born charges with their ground state (12 atoms, 36 k-points, further k-points of its own for the field's response): 27 s on 16 vCPUs (AMD EPYC).", "pydefect, image-charge correction: 2 s on 4 vCPUs (AMD EPYC).", "HSE06 ΔSCF core-level binding energy from a ground state and a spin-polarised core-hole run (36 atoms, 9 k-points): 29 min on 16 vCPUs (AMD EPYC).", "r²SCAN single point (12 atoms, 3×3×3 k-mesh): 7 s on 4 vCPUs (Intel Xeon).", "r²SCAN ΔSCF core-level binding energy from a ground state and a spin-polarised core-hole run (36 atoms, 9 k-points): 48 s on 16 vCPUs (AMD EPYC).", "Together these used 8.1 vCPU-hours."]}}